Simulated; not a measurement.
{"formula": "TiFe3", "space_group": "Cmcm", "property": "relaxed structure and formation energy", "method": {"name": "r²SCAN", "program": "dft", "known_error": "On magnetic metals in our tests, it missed measured formation enthalpies by 0.08 eV per atom and volumes by 2% on average. Its competing phases and elements may have used any of our builds. Put on one zero, their energies agreed within 0.13 meV per atom in nine of ten, but about one magnetic run in fifty ended in another state."}, "notes": ["A learned potential took the relaxation's first steps, and DFT finished it. No distortion of lower symmetry was looked for, except any that an order of spins or orbitals brings, so the crystal may be unstable against one.", "The hull is built from a list of measured and predicted phases of these elements, in the same method. Most of those were relaxed by a learned potential and then loosely by DFT, which in a few left the potential's cell as it was.", "In our tests the cohesive energies of 22 transition metals missed by 0.4 eV per atom on average, and a compound carries its elements' errors in proportion.", "The states at the Fermi level are averaged over about 0.1 eV.", "A label such as Fe1 counts that element's sites, in the structure's order.", "The formation energy is relative to ω-Ti (lower in r²SCAN than its usual form) and ferromagnetic bcc Fe.", "r²SCAN puts the magnetic metals Cr, Fe and Co too low in energy beside many of their compounds, so one that has been made can seem unstable, most of all where that element is among its competing phases. In our tests, the formation energies of CoSb, Co₂P, Zr₂Co, HfCo₂, FeGe, FeSi and Cr₃Si lay about 0.1 to 0.2 eV per atom above measured ones, but those of Pt's alloys with Cr or Fe (CrPt₃, FePt, FePt₃ and Fe₃Pt) lay about as far below.", "r²SCAN can give a metal moments that are too large, or that the real one lacks, and can choose the wrong order."], "caution": "Some of these results are doubtful; see the notes after them.", "values": {"formation_energy_eV_per_atom": -0.111, "energy_above_hull_meV_per_atom": 52, "cohesive_energy_eV_per_atom": 4.78, "band_gap_eV": 0.0, "states_at_fermi_level_per_eV_per_atom": 0.62, "unenhanced_sommerfeld_coefficient_mJ_per_K2_per_mol_of_atoms": 1.46, "density_g_per_cm3": 7.16, "volume_Å3_per_atom": 12.5, "magnetic_order": "ferrimagnetic", "kind_of_order_is_decided_in_this_method": true, "net_moment_μB_per_formula_unit": 5.5, "dimensions_of_bonding": 3, "is_polar": false, "nearest_neighbours_Å": {"Fe–Fe": 2.48, "Ti–Fe": 2.49}, "neighbours": {"Ti": "12 Fe at 2.49 to 2.91 Å and 2 Ti at 3.03 Å", "Fe1": "8 Fe (2 at 2.48, 4 at 2.53 and 2 at 2.56 Å) and 4 Ti (2 at 2.86 and 2 at 2.91 Å)", "Fe2": "10 Fe at 2.48 to 3.01 Å and 4 Ti (1 at 2.49 and 3 at 2.56 Å)"}, "lowest_mixture_of_other_formulas": [{"formula": "TiFe2", "space_group": "Fd-3m", "share_of_atoms": 0.75, "formation_energy_eV_per_atom": -0.218, "structure_is_by_analogy": true}, {"formula": "Fe", "share_of_atoms": 0.25}], "energy_above_that_mixture_meV_per_atom": 52}, "structure": {"cell": {"a": 5.72, "b": 8.315, "c": 4.204}, "sites": [["Ti", "4c", 0, 0.1316, 0.25], ["Fe", "4c", 0, 0.6261, 0.25], ["Fe", "8g", 0.2445, 0.3795, 0.25]], "relaxed_in": "r²SCAN", "before_relaxation": {"source": "a calculated one from the Alexandria database", "space_group": "Cmcm", "cell": {"a": 5.766, "b": 8.213, "c": 4.132}, "sites": [["Ti", "4c", 0, 0.1325, 0.25], ["Fe", "4c", 0, 0.6253, 0.25], ["Fe", "8g", 0.2461, 0.3797, 0.25]]}}, "notes_on_the_results": {"notes": ["Another structure of this formula, one from OQMD in space group Fm-3m, lies 5 meV per atom below the crystal. That structure has a formation energy of −0.116 eV per atom and 12.4 Å³ per atom, and is listed with 4 atoms in its primitive cell. On its own mesh of k-points, that structure's gap is zero in r²SCAN.", "The TiFe₂ in the mixture lies 7 meV per atom below a measured form, which is in space group P6_3/mmc (COD 1539904)."]}, "run_times": {"relaxation_and_ground_state": ["The learned potential PET-OMat, first guess at the structure, which DFT may not use (8 atoms): 15 s on 4 vCPUs (Intel Xeon).", "r²SCAN single point, 3 runs (8 atoms, spin-polarised): from 24 s (90 k-points) to 59 s (420 k-points, light settings) on 4 vCPUs, summing to 2.3 min.", "r²SCAN single point, 2 runs (8 atoms, 504 k-points, spin-polarised, light settings): 4.0 to 4.5 min each on 16 vCPUs (AMD EPYC).", "r²SCAN relaxation, 3 runs (8 atoms, spin-polarised): from 10 s (420 k-points, 8 steps) to 21 s (420 k-points, 7 steps) on 16 vCPUs (AMD EPYC), summing to 51 s.", "r²SCAN single point, 30 runs (8 atoms, light settings): from 9 s (504 k-points) to 51 s (504 k-points, spin-polarised) on 4 vCPUs (AMD EPYC), summing to 14 min.", "r²SCAN single point, 40 runs (spin-polarised): from 7 s (16 atoms, 240 k-points, light settings) to 61 s (8 atoms, 504 k-points, light settings) on 16 vCPUs, summing to 12 min.", "r²SCAN single point with band energies (8 atoms, 864 k-points, bands at 352 k-points, spin-polarised): 17 s on 16 vCPUs (AMD EPYC).", "Together these used 6.9 vCPU-hours."]}}